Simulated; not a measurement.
{"formula": "Na3Cr3SnO8", "space_group": "R-3m", "property": "effective masses", "method": {"name": "r²SCAN+U without spin–orbit coupling or phonons, as the bare bands' conductivity masses, averaged over each edge's carriers at 300 K", "program": "The DFT code and BoltzTraP2 26.3.1"}, "notes": ["A carrier's mass is the harmonic mean over directions.", "The distance to the next band is the least at one k-point, among the states within 0.1 eV of the edge.", "The masses are averaged over magnetic domains.", "The moments are held in their order, which a real crystal may have lost at 300 K. Another order, even of nearly the same energy, can halve or double a heavy mass.", "These masses can depend strongly on the U, and with the same U two codes differed by a quarter in one of our tests. Real carriers in such a crystal may hop as small polarons, which are left out.", "The remaining notes are on the crystal's structure and ground state.", "In our tests on oxides, the gap in r²SCAN with a U missed measured ones by 0.5 eV on average, and was about as often too wide as too narrow.", "r²SCAN+U can choose the wrong magnetic order, or give one to a crystal that really has none."], "caution": "Some of these results are doubtful; see the notes after them.", "values": {"electron_mass_mₑ": 2.2, "electron_masses_by_direction_mₑ": {"in the ab plane": 1.6, "along c": 10}, "electron_density_of_states_mass_mₑ": 3.6, "effective_density_of_conduction_states_at_300_K_per_cm3": 1.7e+20, "distance_to_the_next_conduction_band_of_its_spin_eV": 0.13, "hole_mass_mₑ": 7.5, "hole_masses_by_direction_mₑ": {"in the ab plane": 7.6, "along c": 7.3}, "hole_density_of_states_mass_mₑ": 5.2, "effective_density_of_valence_states_at_300_K_per_cm3": 2.9e+20, "distance_to_the_next_valence_band_of_its_spin_eV": 0.1}, "structure": {"cell": {"a": 6.028, "c": 16.262}, "sites": [["Na", "9d", 0.5, 0, 0.5], ["Cr", "9e", 0.5, 0, 0], ["Sn", "3a", 0, 0, 0], ["O", "6c", 0, 0, 0.2692], ["O", "18h", 0.1644, 0.8356, 0.6015]], "relaxed_in": "r²SCAN+U (U = 1 eV on Cr)", "starting_structure": "a calculated one from the Alexandria database"}, "ground_state": {"method": "r²SCAN+U", "program": "dft", "energy_above_hull_meV_per_atom": 45, "magnetic_order": "antiferromagnetic"}, "notes_on_the_results": {"notes": ["The magnetic cell is twice as large as the crystal's primitive cell. That folds the bands, so the next band can be the same one, brought from another wavevector.", "The remaining notes are on the crystal's structure and ground state.", "In its magnetic order, a distortion shifts atoms by up to 0.01 Å, which is averaged out in the structure that is given."], "on_the_method": {"known_error": "We have no test on magnets or on bands as narrow as its holes', whose masses depend strongly on the functional and the U, and whose real carriers often hop as small polarons."}}, "run_times": {"this_property": ["r²SCAN+U single point with band energies, 5 runs (30 atoms, 108 k-points, spin-polarised): from 71 s (bands at 57 k-points) to 5.2 min (bands at 320 k-points) on 16 vCPUs (Intel Xeon), summing to 18 min.", "BoltzTraP2, band interpolation and Boltzmann transport (30 atoms, 20 bands, 427 irreducible k-points): 9 s on 4 vCPUs (Intel Xeon).", "Together these used 4.7 vCPU-hours."]}}